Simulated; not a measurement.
{"formula": "SrMo6S8", "space_group": "R-3", "property": "dilute substitutional solute", "of": {"solute": "Zr"}, "method": {"name": "r²SCAN supercell, relaxed in a fixed cell and corrected for its strain", "program": "dft", "known_error": "In pure non-magnetic metals, plain r²SCAN missed 22 measured heats of solution by 0.13 eV on average and up to 0.5, 32 changes of volume by 0.6 Å³ and up to 3.8, with transition metals' the worst, and 18 bindings with a vacancy by 0.07 eV and up to 0.2, and all three heats at saturation were 0.3 to 0.7 eV too high; no compound was checked; no magnet was checked in this functional."}, "notes": ["One atom of Zr took the place of one of Mo or Sr or S in a ferromagnetic supercell of 60 atoms that repeats every 11.4 Å, and the atoms were relaxed in the fixed cell. Each of four unlike sites was calculated.", "An element's sites are numbered in the order in which the structure lists them."], "caution": "The crystal's structure or ground state is in some doubt; see the notes after the results.", "values": {"replaces": "Mo", "heat_of_solution_from_its_element_eV": -1.91, "chemical_potential_of_the_replaced_atom_for_that_heat_from_its_element_eV": -0.24, "replaces_at_saturation": "Sr", "heat_of_solution_at_saturation_eV": 0.68, "change_of_volume_Å3_per_solute_atom": 5.5}, "structure": {"cell": {"a": 9.314, "c": 11.624}, "sites": [["Sr", "3a", 0, 0, 0], ["Mo", "18f", 0.0134, 0.1704, 0.4053], ["S", "6c", 0, 0, 0.2467], ["S", "18f", 0.0115, 0.3768, 0.2517]], "relaxed_in": "r²SCAN", "starting_structure": "a measured one from the Crystallography Open Database"}, "ground_state": {"method": "r²SCAN", "program": "dft", "energy_above_hull_meV_per_atom": 0, "magnetic_order": "ferromagnetic", "kind_of_order_is_decided_in_this_method": false}, "notes_on_the_results": {"notes": ["Its heat of solution on Mo is −1.91 eV, counted from ω-Zr (space group P6/mmm, lower in r²SCAN than its usual form), so dissolving it gives off heat. That is for the growth of the host that favours the solute most, with a chemical potential, counted from the element at 0 K, of −0.24 eV for Mo, in equilibrium with solid MoS₂ from the Materials Project and solid SrS from the Materials Project. The heat would be −1.79 eV on Sr, −0.09 eV on S1 and 0.00 eV on S2, in the growth that favours each. So those differences needn't be site preferences. The Zr prefers the site of Mo to that of Sr by 0.60 eV where the host is grown poorest in Mo, the site of Sr to that of Mo by 0.12 eV where it is poorest in Sr, and the site of Mo to that of Sr by 0.57 eV where it is poorest in S. At saturation the heat on Sr is 0.68 eV, with chemical potentials, counted from the elements at 0 K, of −2.48 eV for Zr and −4.06 eV for Sr, in equilibrium with elemental Mo, solid MoS₂ from the Materials Project and solid Zr₅S₈ (structure by analogy). That heat depends on how stable solid Zr₅S₈ really is, for which only a predicted structure was used. The higher the heat at saturation, the less dissolves.", "With the Zr on Mo, relaxing moves the nearest atoms: 5 S by between 0.12 Å inwards and 0.28 Å outwards; 4 Mo by between 0.03 Å inwards and 0.08 Å outwards. The Zr ends 0.59 Å off the site, and as nearest neighbours has 5 S at 2.41 to 2.56 Å. By the cell's stress and the host's bulk modulus, each atom of Zr would swell the crystal by 5.5 Å³, or 28% of a mean atom's volume. The Zr has next to no moment. It changes the crystal's net moment by −3.76 μB. The supercell loses most of its net moment, so a lone defect's effect on the moment may be very different.", "On Sr the Zr would change the volume by −14.1 Å³, ends 0.79 Å off the site, and has 5 S at 2.46 to 2.87 Å. On S2 it would change the volume by −1.5 Å³, ends 1.85 Å off the site, and has 5 S at 2.47 to 2.96 Å.", "With the Zr on S1, a check fails. Of the 31 atoms over 5.5 Å away, it moves 1 by more than the 0.5 Å that is allowed. The largest such move is Sr's 0.84 Å, so the supercell may be too small for it, or the crystal unstable. That bears only on a much dearer site's figure.", "No site between the atoms was calculated. Each cell was relaxed again after the Zr had been pushed 0.3 Å off its place, so that no symmetry could hold it. That lowered the cell's energy by 0.33 eV for the lone Zr on Sr and 2.82 eV for the lone Zr on S1, and the results above are for those forms. A lower form may still have been missed. Zero-point motion and the entropy of vibrations are left out.", "The remaining notes are on the crystal's structure and ground state.", "The magnetic order is undecided, since a rougher run with opposed spins, which are slight within the atomic spheres, ended near or below parallel spins and wasn't followed up. DFT often gives a metal weak moments that the real one lacks, so this one's may not be real.", "The ground state's Fermi level lies about 0.4 eV below a gap of about 1.2 eV, with 2 holes between them for every 15 atoms."]}, "run_times": {"this_property": ["Choice of a supercell: 2 s on 16 vCPUs (AMD EPYC).", "r²SCAN single point, 28 runs: from 20 s (15 atoms, 500 k-points, spin-polarised) to 23 min (60 atoms, 5×5×5 k-mesh, spin-polarised) on 16 vCPUs (AMD EPYC), summing to 2.7 h.", "r²SCAN relaxation in a fixed cell, 20 runs (60 atoms, 3×3×3 k-mesh): from 69 s (spin-polarised, 5 steps) to 27 min (spin-polarised, 30 steps) on 16 vCPUs (AMD EPYC), summing to 3.0 h.", "Together these used 92 vCPU-hours.", "Its runs, timed or not, include those on the perfect crystal, but not any shared ones behind its elements' energies and its competing phases."]}}